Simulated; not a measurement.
{"formula": "NiRu2Pt", "space_group": "Pmm2", "property": "orbital make-up of the electronic states", "method": {"name": "r²SCAN, with Löwdin's projections of the states", "program": "our DFT code", "known_error": "In our tests on 61 crystals, our DFT code and VASP agreed within 0.05 eV on a centre and 1 point on a share nine times in ten, but another choice of orbitals often changes a share by 10 to 60% of itself, and typically moves a centre by 0.1 eV, or by 0.3 for an early metal's d and 0.7 for a metal's p."}, "notes": ["Our DFT code projects the states on free atoms' orbitals, made orthogonal by Löwdin's method, and our own script averages over energy, so counts and shares are approximate.", "A shell's centre is the mean energy of the middle 80% of its filled states, over all its element's atoms, and its marks are the means around their 10% and 90% points. Its count includes its share of the bonds, so a formally empty shell has one too.", "Energies are from the Fermi level, and states are counted down to −12 eV. A shell may have gaps between its marks, so its centre is a mean and needn't be a level. Weight in a distant band can pull a mark far out, and the centre too.", "Densities of states are of both spins, and are converged to about 5%, except beside narrow peaks and in dips. Those at the Fermi level are averaged over about 0.1 eV, so beside a steep edge they take in its tail.", "The rest of the states lies in shells that aren't named, such as most elements' outer s, or in no orbital, as between the atoms. Most metals' empty p shells aren't projected on, so their neighbours' counts and shares take in part of that weight.", "These states are calculated without spin–orbit coupling, which would split Pt 5d."], "caution": "The crystal's structure or ground state is in some doubt; see the notes after the results.", "structure": {"cell": {"a": 2.684, "b": 3.706, "c": 5.338}, "sites": [["Ni", "1a", 0, 0, 0], ["Ru", "1a", 0, 0, 0.4764], ["Ru", "1d", 0.5, 0.5, 0.2471], ["Pt", "1d", 0.5, 0.5, 0.756]], "relaxed_in": "r²SCAN", "starting_structure": "a calculated one from the Alexandria database"}, "values": {"filled_shells": {"Ni 3d": {"electrons_per_atom": 8.8, "centre_eV": -1.89, "lower_mark_eV": -4.1, "upper_mark_eV": -0.5}, "Ru 4d": {"electrons_per_atom": 7.2, "centre_eV": -3.18, "lower_mark_eV": -5.8, "upper_mark_eV": -0.7}, "Pt 5d": {"electrons_per_atom": 8.9, "centre_eV": -4.06, "lower_mark_eV": -6.2, "upper_mark_eV": -1.1}}, "states_at_the_fermi_level_per_eV_per_atom": 0.9, "mean_states_per_eV_per_atom_in_ranges_from_the_fermi_level": {"−1.5 to 0 eV": 1.39, "−0.3 to 0 eV": 1.05, "0 to 0.3 eV": 0.92, "0 to 1.5 eV": 1.02}, "shares_at_the_fermi_level_percent": {"Ru 4d": 48, "Ni 3d": 28, "Pt 5d": 16, "the rest": 7}, "states_at_the_fermi_level_per_eV_per_atom_of_its_element": {"Ni 3d": 1.02, "Ru 4d": 0.86, "Pt 5d": 0.59}}, "ground_state": {"method": "r²SCAN", "program": "our DFT code", "energy_above_hull_meV_per_atom": 90, "magnetic_order": "antiferromagnetic", "kind_of_order_is_decided_in_this_method": false}, "notes_on_the_results": {"notes": ["Within 1.5 eV of the Fermi level the density of states, per eV and atom and averaged over about 0.1 eV, is highest (1.60) at −1.35 eV. Within 1.5 eV of the Fermi level it is lowest (0.72) at the upper end of that range.", "The remaining notes are on the crystal's structure and ground state.", "The magnetic order is undecided, since the lowest states are too close to rank with confidence. DFT often gives a metal weak moments that the real one lacks, so this one's may not be real."]}, "run_times": {"this_property": ["Our DFT code, r²SCAN single point with density of states (8 atoms, 520 k-points, 2,592-point k-mesh for the density of states, spin-polarised): 2.3 min on 16 vCPUs (Intel Xeon)."]}}